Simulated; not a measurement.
{"formula": "Fe2Ni5Rh4", "space_group": "C2/m", "property": "relaxed structure and formation energy", "method": {"name": "r²SCAN", "program": "dft", "known_error": "On magnetic metals in our tests, it missed measured formation enthalpies by 0.08 eV per atom and volumes by 2% on average. Its competing phases and elements may have used any of our builds. Put on one zero, their energies agreed within 0.13 meV per atom in nine of ten, but about one magnetic run in fifty ended in another state."}, "notes": ["A learned potential took the relaxation's first steps, and DFT finished it. No distortion of lower symmetry was looked for, except any that an order of spins or orbitals brings, so the crystal may be unstable against one.", "The hull is built from a list of measured and predicted phases of these elements, in the same method. Most of those were relaxed by a learned potential and then loosely by DFT, which in a few left the potential's cell as it was.", "In our tests the cohesive energies of 22 transition metals missed by 0.4 eV per atom on average, and a compound carries its elements' errors in proportion.", "The states at the Fermi level are averaged over about 0.1 eV.", "A label such as Ni1 counts that element's sites, in the structure's order.", "The formation energy is relative to ferromagnetic bcc Fe, ferromagnetic fcc Ni and fcc Rh.", "Our list of phases has no other structure of this formula, so none was compared.", "r²SCAN puts the magnetic metals Cr, Fe and Co too low in energy beside many of their compounds, so one that has been made can seem unstable, most of all where that element is among its competing phases. In our tests, the formation energies of CoSb, Co₂P, Zr₂Co, HfCo₂, FeGe, FeSi and Cr₃Si lay about 0.1 to 0.2 eV per atom above measured ones, but those of Pt's alloys with Cr or Fe (CrPt₃, FePt, FePt₃ and Fe₃Pt) lay about as far below.", "The calculation leaves out spin–orbit coupling, which is strong on Rh, and can change or remove the moments, and with them the order and any gap.", "r²SCAN can give a metal moments that are too large, or that the real one lacks, and can choose the wrong order."], "values": {"formation_energy_eV_per_atom": -0.041, "energy_above_hull_meV_per_atom": 57, "cohesive_energy_eV_per_atom": 4.98, "band_gap_eV": 0.0, "states_at_fermi_level_per_eV_per_atom": 0.83, "unenhanced_sommerfeld_coefficient_mJ_per_K2_per_mol_of_atoms": 1.96, "density_g_per_cm3": 10.1, "volume_Å3_per_atom": 12.21, "magnetic_order": "ferromagnetic", "kind_of_order_is_decided_in_this_method": true, "net_moment_μB_per_formula_unit": 13.47, "dimensions_of_bonding": 3, "is_polar": false, "nearest_neighbours_Å": {"Fe–Ni": 2.47, "Ni–Rh": 2.54}, "neighbours": {"Fe": "6 Ni at 2.47 to 2.59 Å, 5 Rh (1 at 2.59, 2 at 2.61 and 2 at 2.66 Å) and 1 Fe at 2.76 Å [cuboctahedron]", "Ni1": "6 Rh (4 at 2.54 and 2 at 2.59 Å), 2 Fe at 2.59 Å and 4 Ni at 2.62 Å [cuboctahedron]", "Ni2": "3 Fe (1 at 2.47 and 2 at 2.56 Å), 5 Ni (1 at 2.52, 2 at 2.53 and 2 at 2.54 Å) and 4 Rh (3 at 2.60 and 1 at 2.68 Å) [cuboctahedron]", "Ni3": "2 Fe at 2.51 Å, 5 Ni (1 at 2.52, 2 at 2.54 and 2 at 2.62 Å) and 5 Rh at 2.54 to 2.63 Å [cuboctahedron]", "Rh1": "7 Ni (1 at 2.58, 1 at 2.59 and 5 at 2.60 Å), 4 Rh (2 at 2.59 and 2 at 2.61 Å) and 1 Fe at 2.59 Å [cuboctahedron]", "Rh2": "5 Ni (3 at 2.54, 1 at 2.63 and 1 at 2.68 Å), 4 Fe (2 at 2.61 and 2 at 2.66 Å) and 3 Rh (2 at 2.61 and 1 at 2.63 Å) [cuboctahedron]"}, "lowest_mixture_of_other_formulas": [{"formula": "Fe2Ni5Rh", "space_group": "Pbam", "share_of_atoms": 0.727, "formation_energy_eV_per_atom": -0.136, "structure_is_from": "Alexandria"}, {"formula": "Rh", "share_of_atoms": 0.273}], "energy_above_that_mixture_meV_per_atom": 57}, "structure": {"cell": {"a": 13.235, "b": 3.64, "c": 5.767, "beta": 104.73}, "sites": [["Fe", "4i", 0.0967, 0, 0.4515], ["Ni", "2a", 0, 0, 0], ["Ni", "4i", 0.2708, 0, 0.3667], ["Ni", "4i", 0.3609, 0, 0.8082], ["Rh", "4i", 0.1821, 0, 0.9091], ["Rh", "4i", 0.4582, 0, 0.2676]], "relaxed_in": "r²SCAN", "before_relaxation": {"source": "a calculated one from the Alexandria database", "space_group": "C2/m", "cell": {"a": 13.333, "b": 3.678, "c": 5.79, "beta": 104.33}, "sites": [["Fe", "4i", 0.0965, 0, 0.4531], ["Ni", "2a", 0, 0, 0], ["Ni", "4i", 0.2713, 0, 0.3701], ["Ni", "4i", 0.3627, 0, 0.8104], ["Rh", "4i", 0.1825, 0, 0.9067], ["Rh", "4i", 0.4576, 0, 0.2707]]}}, "run_times": {"relaxation_and_ground_state": ["The learned potential PET-OMat, first guess at the structure, which DFT may not use (11 atoms): 10 s on 4 vCPUs (AMD EPYC).", "r²SCAN single point, 2 runs (11 atoms): 18 s (240 k-points, light settings) and 32 s (80 k-points, spin-polarised) on 4 vCPUs (Intel Xeon).", "r²SCAN single point, 16 runs (spin-polarised): from 7 s (11 atoms, 240 k-points, light settings) to 78 s (22 atoms, 144 k-points, light settings) on 16 vCPUs, summing to 7.5 min.", "r²SCAN relaxation, 3 runs (spin-polarised): from 18 s (11 atoms, 336 k-points, 5 steps) to 2.4 min (22 atoms, 150 k-points, 12 steps) on 16 vCPUs, summing to 3.4 min.", "r²SCAN single point, 3 runs (spin-polarised, light settings): from 61 s (22 atoms, 120 k-points) to 82 s (11 atoms, 240 k-points) on 16 vCPUs (Intel Xeon), summing to 3.6 min.", "r²SCAN single point with band energies, 2 runs (11 atoms, 756 k-points, bands at 216 k-points, spin-polarised): 22 to 79 s each on 16 vCPUs.", "Together these used 4.4 vCPU-hours."]}}